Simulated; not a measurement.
{"formula": "LaTe", "space_group": "Fm-3m", "property": "relaxed structure and ground state", "method": {"name": "LDA", "program": "dft", "in_general": "The crystal is relaxed with density functional theory in a plane-wave PAW code, using LDA, the local density approximation, with spin. DFT starts from a learned potential's guess (PET-MAD or PET-OMat) where that lies near the starting structure, and from the starting structure too where the guess goes far. A few collinear magnetic orders are tried wherever a moment survives, and the relaxation keeps the starting symmetry unless such an order lowers it. All this is at 0 K, for perfectly ordered crystals, without zero-point energy, spin–orbit coupling, a Hubbard U or long-range dispersion forces.", "caveats": ["Its PAW files were made for PBE, and in tests two programs' LDA formation energies typically differed by 0.01 eV per atom, and by 0.02 in oxides."]}, "values": {"volume_Å3_per_atom": 31.91, "density_g_per_cm3": 6.93, "formation_energy_eV_per_atom": -1.616, "band_gap_eV": 0.0, "magnetic_order": "none"}, "structure": {"cell": {"a": 6.344}, "sites": [["La", "4a", 0, 0, 0], ["Te", "4b", 0.5, 0.5, 0.5]], "relaxed_in": "LDA", "starting_structure": "a measured one from the Crystallography Open Database", "before_relaxation": {"space_group": "Fm-3m", "cell": {"a": 6.436}, "sites": [["La", "4a", 0, 0, 0], ["Te", "4b", 0.5, 0.5, 0.5]]}}, "measured": ["Measured at an unlisted temperature: a = 6.436 Å (Ramsey et al., Inorganic Chemistry 4, 1154, 1965; COD 4344351). The relaxed volume is 4.2% smaller."], "notes_on_the_results": {"notes": ["Relaxed LaTe: space group Fm-3m, 2 atoms in the primitive cell, 31.91 Å³ per atom, 6.93 g/cm³", "Neighbours: La has 6 Te at 3.17 Å [LaTe₆ octahedron]. Te has 6 La at 3.17 Å.", "Formation energy: −1.616 eV per atom, from double hcp La (space group P6_3/mmc) and trigonal Te (space group P3_121).", "Magnetism: no moments. No lower state came from starting with parallel spins.", "Band gap (LDA): none, so it is a metal. The density of states at the Fermi level, averaged over about 0.1 eV, is 0.71 per eV per atom."]}, "run_times": {"this_calculation": ["LDA single point, 4 runs (2 atoms): from 3 s (5×5×5 k-mesh, spin-polarised) to 5 s (1,024 k-points, spin-polarised, light settings) on 4 vCPUs (Intel Xeon), summing to 16 s.", "LDA relaxation, 2 runs (2 atoms): 6 s (11×11×11 k-mesh, 4 steps) and 8 s (15×15×15 k-mesh, 3 steps) on 4 vCPUs (Intel Xeon).", "LDA single point with band energies (2 atoms, 9×9×9 k-mesh, bands at 132 k-points): 3 s on 4 vCPUs (Intel Xeon).", "Together these used 2.2 vCPU-minutes."]}}